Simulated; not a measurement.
{"subject": "Si₃Ge with Te on 0.521% of the Si sites (1.9×10²⁰ cm⁻³)", "series": ["Dopants on 0.521% of the Si sites of Si₃Ge (1.9×10²⁰ cm⁻³)", "Te on Si in Si₃Ge"], "host": {"name": "Si₃Ge", "space_group": "P-4m2", "conventional_vectors_ang": {"a": [0.0, -3.886, 0.0], "b": [3.886, 0.0, 0.0], "c": [0.0, 0.0, 5.493]}, "about": "Its lattice was relaxed beforehand in our DFT code, with r²SCAN. It's an ordered model of an alloy whose real crystals are usually disordered.", "conduction_edge_at": "M", "valence_edge_at": "Γ"}, "cell": {"about": "One neutral dopant in a periodic cell with the undoped lattice, so the dopants form an ordered array, all of them substitutional, with no pairs, clusters or compensating defects. It doesn't show whether so much can be dissolved, or how much of it would be active in a real sample. In particular, one neutral dopant can't form a negative DX centre by taking another's electron.", "formula": "Ge64Si191Te", "nearest_dopants_apart_ang": 19.0, "vectors_ang": [[0.0, 15.542, 10.985], [15.542, 0.0, -10.985], [0.0, 15.542, -10.985]]}, "structure": {"method": "r²SCAN in VASP 6.6.1 (our patched build), on a k-mesh of 3×3×3, through Γ, with our own optimiser. PBEsol first relaxed 12 starts with no symmetry in a cell of 64 atoms: the dopant on each of the 2 distinct sites, and on the best one or two, with its neighbours moved out or in, with a bond broken in either of two ways, and shaken. r²SCAN then relaxed the lowest few there, each with the symmetry that it nearly had, and the best once more with no symmetry and a bond stretched. The lowest, and up to three others that might be lower at this concentration, were then relaxed in this cell. A form with less symmetry is taken only if it's lower by about 0.03 eV. In r²SCAN, a dopant whose valence differs from the replaced atom's began with a moment, and unless one is given lost it, or was lower without it. A hybrid's own relaxation, which wasn't run, might trap a carrier that this leaves free.", "known_error": "The search can miss a lower form for a dopant with two or more spare electrons. ", "site": "Si 2g, beside 2 Si and 2 Ge", "point_group": "mm2", "keeps_the_site's_symmetry": true, "dopant's_move_ang": 0.0, "bonds_ang": ["Si 2.654", "Si 2.654", "Ge 2.725", "Ge 2.725"], "the_replaced_atom's_bonds_ang": ["Si 2.362", "Si 2.362", "Ge 2.396", "Ge 2.396"], "atoms_near_the_dopant_ang": ["Te 0.000 0.000 0.000", "Si 2.184 0.000 1.508", "Si -2.184 0.000 1.508", "Ge 0.000 -2.208 -1.598", "Ge 0.000 2.208 -1.598", "Si 1.959 -1.984 2.723", "Si -1.959 1.984 2.723", "Si 1.959 1.984 2.723", "Si -1.959 -1.984 2.723", "Si 0.000 3.946 0.026", "Si 0.000 -3.946 0.026", "Si 3.949 0.000 -0.023", "Si -3.949 0.000 -0.023", "Si -1.998 -1.954 -2.859", "Si 1.998 -1.954 -2.859", "Si -1.998 1.954 -2.859", "Si 1.998 1.954 -2.859"], "other_forms": [{"energy_over_it_eV": 0.24, "site": "Si 1c, beside 4 Si", "point_group": "-42m", "keeps_the_site's_symmetry": true, "dopant's_move_ang": 0.0, "bonds_ang": ["Si 2.662", "Si 2.662", "Si 2.662", "Si 2.662"]}], "notes": ["Another site or form lies close, and the other methods might prefer it."]}, "lattice_strain": {"no_result": "It's left out, as this cell's k-mesh is too coarse. "}, "bands": {"method": "Each method is a self-consistent run in VASP 6.6.1 (our patched build) on the structure above, with a Gaussian smearing of 0.08 eV and no spin–orbit coupling. Our own script unfolds its orbitals by projecting them on the host's Bloch states. A doped cell's band edge is where most of the weight of the host's edge state has gone, so the dopant's own states may lie in the gap beyond it. Where the dopant splits degenerate states, an edge or valley is the mean of those that fold onto one k-point of the cell. Changes are from the same cell with no dopant, and an edge's own shift is against the mean potential at the cores of the host's atoms beyond the dopant's neighbours. A share on an atom is that of the weight within all the atoms' spheres. Carriers count as free where over half of their orbital (or 35%, if that gives a whole number of them) lies on the host's few states nearest the edge, or nearly all on its nearest dozen, and the edge itself holds some. Two filled orbitals that share one such state evenly count as one. The plane waves reach 330 eV, with the PAW files Ge_GW, Si_GW and Te_GW. The undoped host's Fermi surface for that many carriers comes from fine k-meshes of its primitive cell, in the same method, at 0 K, and gives the rigid bands' values. The unfolded band's shift and slope at 2 or 4 pairs of k-points then give the values with the dopant, and those with the same carriers in a uniform background in its place. Those points lie away from the array's Bragg planes, on HSE06's surface for the nearest of 0.5, 1, 2 or 3 carriers in the cell. An ordered array also slows an orbital just by mixing in the host's states that it folds nearby, as a random alloy wouldn't. So the slope is divided by that which the same mixture of up to 14 of the nearest would have in the rigid bands. The Fermi level and the edges keep the array's repulsion between those states, except among nearly level ones, whose mean is taken. The optical mass is ne²/ε₀ωp², with ωp unscreened, so a measured plasma edge lies lower by about √ε∞. It has no enhancement by phonons. None of these functionals has the carriers' dynamical screening, which narrows a real doped crystal's gap, and only the hybrid has part of their exchange.", "known_error": "The masses missed our check against measured plasma energies: for 10 pairs of host and dopant, HSE06's median error was 32%, and the meta-GGAs' 19 to 34%. In HSE06, Mo in In₂O₃ got no mass, and counts as a miss. P in Ge was within 1%, Sn in In₂O₃ about 10% too light, C in GaAs 45% too heavy, and Nb in SrTiO₃ 65% too light. Two labs' masses for Al in ZnO themselves differ by a factor of 1.8. The rise of the absorption edge, or of the Fermi level over the valence edge, missed our check: for 10 donors in oxides and GaN, HSE06's was always above the measured one, by a median of 0.24 eV, or 82%, and the meta-GGAs' by 0.23 to 0.29 eV. It had the right order in 39 of the 41 pairs of one lab's samples that differ by over 0.05 eV. The gap's narrowing by carriers missed our check: for Si in β-Ga₂O₃ and Zn in GaAs, HSE06 gave only about 12% of that inferred from measurements, and the meta-GGAs about 5%. Which of a dopant's carriers are bound, and its own levels, weren't checked against measurements, and one dopant in a cell can't be a mixture of charge states. Mo on 6.25% of In₂O₃'s In sites has no free electrons here in HSE06, though measured Mo-doped films have 2 to 5×10²⁰ cm⁻³. In our tests on F in ZnO and Al in Si, a cutoff of 620 eV with finer grids moved the meta-GGAs' change of gap, Fermi level and mass by at most 1%. For Al in 54 atoms of Si, a finer k-mesh moved HSE06's by 3%, 1% and under 1%. The array's shape matters. For 147 dopants in two shapes of cell, scaled to one concentration, r²SCAN's change of gap differed by a median of 0.012 eV (28% of it), and for one in ten by over 0.04 eV, or more than its own size. Between two shapes of cell, for 120 donors and acceptors in r²SCAN, the dopant's effect on the Fermi level differed by a median of 0.006 eV (2% of its depth), and for one in ten by over 0.04 eV (9%). Its effect on the mass differed by under 4% of the mass for nine in ten. ", "r²SCAN, a meta-GGA": {"k_mesh": "3×3×3, through Γ", "spin": "It was started with a moment, and the array's moments are all parallel. An edge's level is the two spins' mean.", "outcome": "Each dopant gives 2 free electrons to the host's conduction band, or 3.8×10²⁰ cm⁻³.", "undoped_gap_eV": 0.553, "gap_change_eV": -0.02, "conduction_edge": {"shift_eV": -0.037, "weight_kept_percent": 98, "on_the_dopant_percent": 1.7, "minority_spin_over_majority_eV": 0.001}, "valence_edge": {"shift_eV": -0.017, "weight_kept_percent": 98, "on_the_dopant_percent": 0.4, "minority_spin_over_majority_eV": 0.0}, "next_valleys": [{"band": "conduction", "at": "0.33 of the way from Γ to Z", "from_the_edge_when_undoped_eV": 0.189, "change_eV": -0.057}], "free_electrons": {"undoped_in_a_uniform_background": {"gap_change_eV": 0.001, "fermi_level_above_the_conduction_edge_eV": 0.296, "optical_mass_in_electron_masses": 0.431, "unscreened_plasma_energy_eV": 1.1}, "undoped_with_rigid_bands": {"fermi_level_above_the_conduction_edge_eV": 0.299, "optical_mass_in_electron_masses": 0.43, "optical_mass_by_axis": {"across c": 0.476, "along c": 0.361}, "unscreened_plasma_energy_eV": 1.1, "states_at_the_fermi_level_per_eV_cm3": 3.1e+21}, "rigid_bands'_change_with_spin_orbit_coupling": {"fermi_level's_depth_eV": -0.001, "optical_mass_percent": 0}}, "notes": ["We couldn't follow the unfolded band at the sampled k-points, where the dopant mixes strongly with it or another band crosses it, so it's given no Fermi level or mass."]}, "TASK, a meta-GGA made for band gaps": {"k_mesh": "3×3×3, through Γ", "spin": "It was started with a moment, and the array's moments are all parallel. An edge's level is the two spins' mean.", "outcome": "The dopant mixes so strongly with the host's conduction band that its electrons are neither clearly free nor clearly bound, so they are given no number, Fermi level or mass.", "moment_bohr_magnetons": {"cell": 0.7, "in_the_dopant's_sphere": 0.02, "in_its_neighbours'": 0.18}, "undoped_gap_eV": 0.757, "gap_change_eV": -0.03, "conduction_edge": {"shift_eV": -0.049, "weight_kept_percent": 98, "on_the_dopant_percent": 1.7, "minority_spin_over_majority_eV": 0.008}, "valence_edge": {"shift_eV": -0.019, "weight_kept_percent": 98, "on_the_dopant_percent": 0.4, "minority_spin_over_majority_eV": 0.002}, "next_valleys": [{"band": "conduction", "at": "0.33 of the way from Γ to Z", "from_the_edge_when_undoped_eV": 0.254, "change_eV": null}]}, "LAK, a meta-GGA made for gaps and bonding": {"k_mesh": "3×3×3, through Γ", "spin": "It was started with a moment, and the array's moments are all parallel. An edge's level is the two spins' mean.", "outcome": "Each dopant gives 1 free electron to the host's conduction band, or 1.9×10²⁰ cm⁻³.", "moment_bohr_magnetons": {"cell": 0.78, "in_the_dopant's_sphere": 0.02, "in_its_neighbours'": 0.21}, "undoped_gap_eV": 0.929, "gap_change_eV": -0.024, "conduction_edge": {"shift_eV": -0.041, "weight_kept_percent": 98, "on_the_dopant_percent": 2.1, "minority_spin_over_majority_eV": 0.007}, "valence_edge": {"shift_eV": -0.016, "weight_kept_percent": 98, "on_the_dopant_percent": 0.4, "minority_spin_over_majority_eV": 0.001}, "next_valleys": [{"band": "conduction", "at": "0.33 of the way from Γ to Z", "from_the_edge_when_undoped_eV": 0.156, "change_eV": 0.002}], "free_electrons": {"with_the_dopant": {"fermi_level_above_the_conduction_edge_eV": 0.196, "fermi_level_above_the_valence_edge_eV": 1.1, "optical_mass_in_electron_masses": 0.496, "unscreened_plasma_energy_eV": 0.723}, "undoped_in_a_uniform_background": {"gap_change_eV": 0.002, "fermi_level_above_the_conduction_edge_eV": 0.2, "optical_mass_in_electron_masses": 0.442, "unscreened_plasma_energy_eV": 0.766}, "undoped_with_rigid_bands": {"fermi_level_above_the_conduction_edge_eV": 0.202, "optical_mass_in_electron_masses": 0.442, "optical_mass_by_axis": {"across c": 0.555, "along c": 0.314}, "unscreened_plasma_energy_eV": 0.767, "states_at_the_fermi_level_per_eV_cm3": 2.4e+21}}, "band_at_the_fermi_surface": {"slope_over_the_undoped_band's": 0.92, "at_each_pair_of_k_points": [0.9, 0.92, 0.95, 0.91], "with_only_the_seven_nearest_put_down_to_the_array": 0.89, "with_the_array's_own_slowing": 0.79, "weight_kept_percent": 75, "on_the_dopant_percent": 5.4, "mostly_in_its_shell": "s", "on_the_replaced_atom_when_undoped_percent": 0.4}}, "no_result": {"HSE06": "It wasn't run in this cell."}}, "run_times": ["PBEsol relaxation of a doped cell in VASP, 12 runs (64 atoms): 168 to 737 s each on 8 vCPUs (AMD EPYC, Intel Xeon).", "r²SCAN relaxation of a doped cell in VASP, 7 runs (64 to 256 atoms): 515 to 11,476 s each on 32 vCPUs (AMD EPYC, Intel Xeon).", "r²SCAN relaxation of a doped cell in VASP (64 atoms): 550 s on 16 vCPUs (AMD EPYC).", "r²SCAN bands of the doped cell in VASP, 2 runs (256 atoms): 6,205 to 12,392 s each on 32 vCPUs (AMD EPYC).", "r²SCAN bands of the undoped cell in VASP (256 atoms): 4,599 s on 32 vCPUs (AMD EPYC).", "r²SCAN bands of the undoped cell with carriers in a uniform background in VASP (256 atoms): 6,092 s on 32 vCPUs (AMD EPYC).", "TASK bands of the doped cell in VASP (256 atoms): 10,956 s on 32 vCPUs (AMD EPYC).", "TASK bands of the undoped cell in VASP (256 atoms): 5,570 s on 32 vCPUs (AMD EPYC).", "TASK bands of the undoped cell with carriers in a uniform background in VASP (256 atoms): 5,548 s on 32 vCPUs (Intel Xeon).", "LAK bands of the doped cell in VASP (256 atoms): 15,616 s on 32 vCPUs (Intel Xeon).", "LAK bands of the undoped cell in VASP (256 atoms): 6,375 s on 32 vCPUs (AMD EPYC).", "LAK bands of the undoped cell with carriers in a uniform background in VASP (256 atoms): 5,990 s on 32 vCPUs (AMD EPYC).", "r²SCAN stress of the doped cell in VASP (256 atoms): 31,996 s on 32 vCPUs (AMD EPYC).", "r²SCAN stress of the undoped cell in VASP (256 atoms): 7,650 s on 32 vCPUs (AMD EPYC)."]}